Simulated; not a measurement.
{"formula": "Ba3NiSb2O9", "space_group": "P6_3/mmc", "property": "Mössbauer parameters", "of": {"nucleus": "121Sb"}, "method": {"name": "r²SCAN", "program": "dft", "known_error": "In our tests its isomer shifts missed 16 measured ones by 0.5 mm/s on average, and its quadrupole couplings missed 83 measured ones of various elements, three of them Sb's, by 10% in the median."}, "notes": ["Those differ slightly, which adds to the error of any difference between the runs, and can by itself fail a check.", "The parameters are for atoms at rest. Velocities are for the γ ray of 37.13 keV. They are calculated without the U, on the structure and in the magnetic order that r²SCAN+U gave. The coupling is eQVzz, for the ground level's tabulated quadrupole moment Q of −543 mb (Stone, IAEA, INDC(NDS)-0833, 2021).", "The hyperfine field rests on the calculated magnetic order, leaves out its orbital and dipolar parts, and isn't given as a value. At Sb in Pd₂MnSb it was 15% too large (Phys. Rev. C 13, OSTI 7362589).", "The isomer shift is against InSb, from the density at the nucleus by a straight line that is fitted to the measured shifts of 16 sites. In our tests that line put InSb itself at +0.47 mm/s, and not at zero. How well it ranks similar crystals hasn't been tested.", "Spin–orbit coupling is left out, which can move the gradients at and beside Sb. In our tests it moved some heavy elements' by next to nothing, and Bi's in Bi₂Se₃ by over half.", "The gradients are those of the magnetic state, whose order, uneven filling of the orbitals or slight distortion can give a site a gradient or an asymmetry that the structure's symmetry forbids.", "The remaining notes are on the crystal's structure and ground state.", "In our tests on oxides of divalent Mn or Ni, the gap in r²SCAN with a U was mostly too narrow, by up to 1.8 eV.", "r²SCAN+U can choose the wrong magnetic order, or give one to a crystal that really has none."], "caution": "The crystal's structure or ground state is in some doubt; see the notes after the results.", "values": {"sites": {"Sb": {"isomer_shift_mm_per_s": 7.66, "quadrupole_coupling_mm_per_s": -0.58, "Vzz_1e21_V_per_m2": 1.31, "asymmetry": 0.17, "Vzz_axis": "along c", "contact_hyperfine_field_T": null}}}, "structure": {"cell": {"a": 5.85, "c": 14.449}, "sites": [["Ba", "2b", 0, 0, 0.25], ["Ba", "4f", "1/3", "2/3", 0.0876], ["Ni", "2a", 0, 0, 0], ["Sb", "4f", "1/3", "2/3", 0.6513], ["O", "6h", 0.5183, 0.0366, 0.25], ["O", "12k", 0.1689, 0.3378, 0.5838]], "relaxed_in": "r²SCAN+U (U = 2.4 eV on Ni)", "starting_structure": "a calculated one from the Materials Project"}, "ground_state": {"method": "r²SCAN+U", "program": "dft", "energy_above_hull_meV_per_atom": 0, "magnetic_order": "antiferromagnetic"}, "notes_on_the_results": {"notes": ["At Sb the calculation gives a contact hyperfine field of size 10.3 T.", "By Löwdin's projections, Sb's valence shell holds 0.96 s and 1.83 p electrons, of which the p orbital along the axis of Vzz holds 0.61 electrons, and the two across it 0.61 each on average. These counts move charge from anions to cations, so they compare only between sites with like neighbours, and to about 0.03 electron. In our tests an imbalance of under 0.2 electron followed the gradient poorly. In a few test crystals an s electron was worth about −19 mm/s of shift, and a p electron +1.", "The remaining notes are on the crystal's structure and ground state.", "A non-collinear magnetic order, of which none was calculated, is likely to be lower."]}, "run_times": {"this_property": ["r²SCAN single point, 2 runs (60 atoms, spin-polarised): 25 s (12 k-points) and 42 s (48 k-points) on 16 vCPUs.", "r²SCAN single point with electric field gradients (60 atoms, 48 k-points, spin-polarised): 96 s on 16 vCPUs (AMD EPYC).", "r²SCAN single point (60 atoms, 48 k-points, spin-polarised): 2.3 min on 16 vCPUs (AMD EPYC).", "Together these used 80 vCPU-minutes."]}}